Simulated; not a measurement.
{"formula": "Sn2SiS4", "space_group": "Cm", "property": "Mössbauer parameters", "of": {"nucleus": "119Sn"}, "method": {"name": "r²SCAN+rVV10", "program": "dft", "known_error": "In our tests its isomer shifts missed 27 measured ones by 0.12 mm/s on average, and its splittings were typically a quarter off, and too large for tin(II)."}, "notes": ["The parameters are for atoms at rest. Velocities are for the γ ray of 23.87 keV. The splitting has the sign of eQVzz, for the excited level's tabulated quadrupole moment Q of −132 mb (Stone, IAEA, INDC(NDS)-0833, 2021).", "The isomer shift is against CaSnO₃ or SnO₂, from the density at the nucleus by a straight line that is fitted to the measured shifts of 27 sites. How well it ranks similar crystals hasn't been tested.", "Spin–orbit coupling is left out, which can move the gradients at and beside Sn. In our tests it moved some heavy elements' by next to nothing, and Bi's in Bi₂Se₃ by over half."], "caution": "The crystal's structure or ground state is in some doubt; see the notes after the results.", "structure": {"cell": {"a": 8.311, "b": 7.556, "c": 5.852, "beta": 111.64}, "sites": [["Sn", "4b", 0, 0.2307, 0], ["Si", "2a", 0.4016, 0, 0.5425], ["S", "2a", 0.2609, 0, 0.7834], ["S", "2a", 0.6582, 0, 0.8257], ["S", "4b", 0.3585, 0.2442, 0.3571]], "relaxed_in": "r²SCAN+rVV10", "starting_structure": "a calculated one from the Alexandria database"}, "values": {"sites": {"Sn": {"isomer_shift_mm_per_s": 3.68, "quadrupole_splitting_mm_per_s": -0.58, "Vzz_1e21_V_per_m2": 6.44, "asymmetry": 0.74, "Vzz_axis": "at 74° to its shortest bond (to S)"}}}, "ground_state": {"method": "r²SCAN+rVV10", "program": "dft", "energy_above_hull_meV_per_atom": 106, "magnetic_order": "none"}, "notes_on_the_results": {"notes": ["By Löwdin's projections, Sn's valence shell holds 1.85 s and 1.63 p electrons, of which the p orbital along the axis of Vzz holds 0.51 electrons, and the two across it 0.56 each on average. These counts move charge from anions to cations, so they compare only between sites with like neighbours, and to about 0.03 electron. In our tests an imbalance of under 0.2 electron followed the gradient poorly. In a few test crystals an s electron was worth about +3.6 mm/s of shift, and a p electron −0.4.", "The remaining notes are on the crystal's structure and ground state.", "Another structure of this formula, one built by analogy with a form of Pb₂SiSe₄, in space group P2_1/c, lies 102 meV per atom below the crystal.", "At its size, the gap in r²SCAN+rVV10 is typically 20 to 40% too narrow, by our tests, and can be under half the real one."]}, "run_times": {"this_property": ["r²SCAN+rVV10 single point with electric field gradients (7 atoms, 245 k-points): 20 s on 4 vCPUs (Intel Xeon).", "r²SCAN+rVV10 single point (7 atoms, 245 k-points): 26 s on 4 vCPUs (Intel Xeon).", "Together these used 3.1 vCPU-minutes."]}}